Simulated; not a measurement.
{"material": "amorphous SiO₂/largely crystalline HfO₂ with an oxide layer of 50% Hg and 50% Sn", "family": "dipole layers between amorphous silica and largely crystalline hafnia", "design": {"dopant": "Hg", "codopant": "Sn", "share": 50}, "added_cations_1e14_per_cm2": {"Hg": 3.63, "Sn": 3.63}, "method": "Learned potentials made this structure. NEP89 quenched the two films, and PET-MAD relaxed them, and then, with every mass set to 25 u, melted the middle of the stack at 5000 K, held it at 3200 K for 4.5 ps, cooled it to 1400 K in 9 ps and then to 100 K, and relaxed it. r²SCAN at 500 eV (PAW, Γ point, dipole correction) then relaxed it for up to 12 steps, towards 0.12 eV/Å. Atoms tagged 0 stayed where the potentials put them, and those tagged 2 moved as one body. The undoped stacks' and crystalline oxides' values were calculated beforehand in the DFT code, with the same PAW files. A threshold shift is the vacuum step of a blank, which is the same stack with a layer of HfO₂, less this stack's.", "check_against_measurements": "This method missed its check: for six elements, differences between mean shifts were 0.32 V off, where 0.25 was allowed and predicting no change gives 0.44. That supports a large change's direction, and not its size. The other quantities are unchecked. No measured shift was compared for Hg. No measured shift was compared for Sn.", "limits": "There is no silicon channel, gate metal or fixed charge, and the layer was put at the interface by hand. The potentials have no explicit long-range electrostatics. PET-MAD's energies favour large dipoles more than r²SCAN's do, so it probably exaggerates differences between layers. The slab's free faces can set its gap. The melt's height is fixed by an assumed volume for each oxide, which the added thickness mostly repeats.", "note": "This is one small glass. Its step scatters from glass to glass by 0.6 to 1.2 V, depending on the layer, so only the mean of many is a prediction. A state's shares are as the DFT code divides it among the atoms, and another division would give other shares.", "zero_of_the_shifts": "The blank only adds HfO₂ to HfO₂, which should shift nothing, yet its vacuum step lies 0.26 ± 0.05 V from that of the stack with no layer, for an unknown cause. So the zero of these shifts is unsure by about that much, and those from the blank were mostly more negative than the measured ones.", "threshold_shift_of_all_cells_V": {"mean": -0.387, "standard_error": 0.074, "cells": 104, "mean_from_the_stack_with_no_layer": -0.126}, "r2SCAN": {"vacuum_step_hafnia_less_silica_eV": -0.715, "slab_gap_eV": 2.613, "highest_filled_state_shares": {"O": 0.94, "Si": 0.0, "Hf": 0.06, "Sn": 0.0, "Hg": 0.0}, "lowest_empty_state_shares": {"O": 0.56, "Si": 0.03, "Hf": 0.07, "Sn": 0.16, "Hg": 0.18}, "threshold_shift_V": -0.835, "largest_force_left_eV_per_angstrom": 0.106, "dopants": {"Hg": {"effective_coordination_number": 2.0, "oxygen_bond_angstrom": 1.984, "share_of_its_oxygens_on_Si": 0.62, "share_of_its_oxygens_on_Hf": 0.38}, "Sn": {"effective_coordination_number": 5.32, "oxygen_bond_angstrom": 2.062, "share_of_its_oxygens_on_Si": 0.24, "share_of_its_oxygens_on_Hf": 0.71}}, "Si_O_Si_bridges": 42, "oxygens_on_one_Si": 12, "O_O_bonds": 0}, "structure_from_the_learned_potentials": {"cell_angstrom": [10.5, 10.5, 29.0], "elements": "O O Si O O O O O O O Si O O O Si Si O O Si Si O O Si Si O O Si O Si Si O Si Si Si Si Si O Si Si O Si O Si O O O O O Si O O O O O O Si O O O O O O O Si O O Si O O O O O Hf O O Hf O O O O O Hf Hf Hf O Hf O O O O Hf O O O Hf O O Hf Hf O O O O O O O Hf O O O Hf Hf Hf O O O O O O O O Hf O O O Hf Hf Hf O Hf O Hf O O Hf O O O O Hf Hf Hf O O Sn O O O O Sn O O Sn O O Hg O O Sn Hg O Hg O Hg", "tags": "01011101001011010000100101111100011100000000010100001111011111011111100021121221221111222221221111221121121221112112212122112112122221121122122111111111111111111111", "positions_angstrom": [[8.918, 8.432, 8.223], [3.335, 0.513, 12.041], [9.775, 1.052, 6.989], [7.969, 10.208, 9.823], [10.355, 8.91, 10.301], [5.547, 0.369, 10.76], [4.837, 8.443, 7.821], [9.455, 9.955, 12.554], [6.283, 1.078, 8.437], [0.777, 1.049, 6.402], [8.068, 9.11, 12.584], [5.702, 6.305, 5.392], [0.737, 0.656, 11.068], [5.112, 6.796, 9.832], [7.134, 6.383, 6.265], [0.201, 0.425, 16.64], [3.78, 4.45, 5.137], [2.109, 9.531, 5.277], [1.842, 8.138, 6.118], [5.511, 2.351, 7.791], [7.031, 3.087, 17.921], [2.535, 3.349, 7.091], [4.111, 5.93, 5.788], [8.529, 3.375, 10.269], [6.579, 3.515, 7.568], [1.421, 9.112, 12.643], [0.356, 1.6, 9.817], [3.268, 6.223, 11.454], [0.298, 9.728, 11.642], [8.812, 8.843, 9.806], [4.159, 5.885, 7.412], [8.142, 3.76, 7.29], [2.794, 3.078, 8.66], [9.34, 8.702, 15.285], [3.096, 4.608, 11.24], [1.047, 7.738, 13.482], [8.94, 2.442, 6.69], [2.239, 0.499, 5.975], [9.228, 8.556, 6.632], [8.087, 7.658, 5.863], [5.133, 6.892, 8.255], [8.111, 5.044, 6.265], [3.501, 2.99, 5.826], [4.367, 2.756, 8.86], [4.866, 2.257, 6.317], [10.037, 2.816, 10.504], [2.849, 6.98, 5.469], [4.535, 3.928, 11.672], [3.508, 9.333, 8.15], [3.264, 0.193, 7.256], [6.653, 6.576, 7.807], [2.259, 8.384, 7.687], [8.059, 8.181, 11.202], [0.261, 8.117, 14.868], [1.939, 4.146, 12.281], [4.172, 10.091, 11.089], [0.204, 7.961, 6.175], [2.612, 4.317, 9.713], [7.461, 2.163, 10.444], [5.77, 6.536, 12.387], [4.47, 8.625, 11.701], [1.579, 7.824, 20.178], [8.663, 4.085, 8.801], [6.813, 0.794, 9.904], [3.407, 9.776, 9.681], [9.518, 10.259, 15.654], [4.646, 7.073, 11.355], [1.76, 1.964, 9.144], [2.29, 6.863, 13.977], [9.102, 10.183, 6.38], [2.8, 1.732, 5.044], [9.939, 0.973, 8.609], [10.37, 7.989, 23.529], [6.431, 10.417, 18.075], [8.806, 2.632, 20.071], [6.87, 2.742, 23.532], [1.404, 5.18, 20.406], [1.623, 4.035, 23.903], [3.37, 1.266, 22.142], [0.01, 10.271, 18.097], [10.368, 9.241, 21.946], [3.37, 2.74, 23.53], [6.75, 4.069, 16.117], [10.332, 9.164, 19.706], [3.266, 7.592, 18.296], [8.763, 6.452, 18.215], [8.62, 1.596, 23.956], [3.37, 6.517, 22.144], [6.871, 6.516, 22.143], [8.618, 9.285, 23.904], [8.62, 5.404, 22.431], [5.344, 2.498, 19.848], [10.371, 6.519, 22.14], [1.619, 1.594, 23.954], [10.489, 3.986, 16.324], [4.009, 4.581, 14.459], [10.412, 2.038, 16.656], [0.038, 3.596, 19.927], [3.37, 7.99, 23.531], [5.12, 1.594, 23.955], [1.72, 10.28, 20.263], [4.942, 10.339, 20.335], [10.37, 1.268, 22.143], [4.948, 8.354, 15.718], [0.051, 4.833, 18.255], [5.121, 6.844, 23.956], [4.909, 6.299, 18.61], [6.869, 9.24, 21.947], [10.369, 3.991, 21.949], [3.604, 2.368, 17.959], [6.822, 9.381, 19.788], [6.639, 7.465, 15.684], [6.871, 7.989, 23.53], [8.351, 8.041, 19.374], [8.398, 5.276, 19.914], [5.116, 4.035, 23.904], [8.617, 4.036, 23.906], [3.233, 5.007, 18.669], [6.87, 1.267, 22.144], [8.6, 4.805, 16.603], [8.622, 6.844, 23.956], [5.12, 0.154, 22.431], [8.637, 10.303, 20.36], [1.681, 2.588, 19.884], [3.37, 3.99, 21.946], [3.472, 3.436, 19.859], [7.146, 3.621, 19.911], [1.619, 0.155, 22.428], [5.3, 5.098, 20.2], [5.12, 5.405, 22.431], [5.119, 9.284, 23.904], [8.619, 0.155, 22.431], [6.87, 3.989, 21.948], [5.374, 2.367, 16.029], [3.295, 9.042, 19.942], [1.618, 9.285, 23.902], [8.561, 7.857, 16.428], [0.013, 4.64, 14.469], [3.37, 9.239, 21.946], [10.37, 2.74, 23.532], [1.628, 6.368, 18.795], [1.619, 5.405, 22.431], [1.619, 6.844, 23.956], [6.697, 6.671, 17.562], [5.56, 4.763, 13.18], [8.157, 8.339, 14.098], [1.938, 4.881, 16.338], [7.999, 4.331, 11.458], [2.174, 2.819, 15.004], [5.538, 1.635, 17.966], [6.814, 10.071, 12.847], [6.786, 3.373, 14.026], [1.976, 4.886, 14.137], [5.094, 4.852, 16.975], [0.009, 7.456, 18.241], [6.807, 1.463, 13.409], [1.668, 0.098, 15.986], [0.047, 7.073, 12.443], [3.601, 3.601, 16.322], [9.341, 5.6, 12.117], [5.335, 7.91, 19.747], [3.213, 9.327, 15.914], [6.569, 5.724, 14.809], [2.724, 1.571, 13.554]]}, "structure_after_r2SCAN": {"cell_angstrom": [10.5, 10.5, 29.0], "elements": "O O Si O O O O O O O Si O O O Si Si O O Si Si O O Si Si O O Si O Si Si O Si Si Si Si Si O Si Si O Si O Si O O O O O Si O O O O O O Si O O O O O O O Si O O Si O O O O O Hf O O Hf O O O O O Hf Hf Hf O Hf O O O O Hf O O O Hf O O Hf Hf O O O O O O O Hf O O O Hf Hf Hf O O O O O O O O Hf O O O Hf Hf Hf O Hf O Hf O O Hf O O O O Hf Hf Hf O O Sn O O O O Sn O O Sn O O Hg O O Sn Hg O Hg O Hg", "tags": "01011101001011010000100101111100011100000000010100001111011111011111100021121221221111222221221111221121121221112112212122112112122221121122122111111111111111111111", "positions_angstrom": [[8.918, 8.432, 8.223], [3.386, 0.508, 11.963], [9.775, 1.052, 6.989], [8.021, 10.184, 9.873], [10.401, 8.855, 10.252], [5.629, 0.254, 10.779], [4.837, 8.443, 7.821], [9.477, 9.74, 12.524], [6.283, 1.078, 8.437], [0.777, 1.049, 6.402], [8.116, 8.841, 12.534], [5.702, 6.305, 5.392], [0.672, 0.631, 11.081], [5.148, 6.809, 9.834], [7.134, 6.383, 6.265], [0.464, -0.036, 16.424], [3.78, 4.45, 5.137], [2.109, 9.531, 5.277], [1.842, 8.138, 6.118], [5.511, 2.351, 7.791], [7.283, 2.653, 17.656], [2.535, 3.349, 7.091], [4.111, 5.93, 5.788], [8.499, 3.382, 10.273], [6.579, 3.515, 7.568], [1.49, 8.99, 12.515], [0.338, 1.604, 9.834], [3.349, 6.14, 11.442], [0.328, 9.655, 11.6], [8.847, 8.801, 9.79], [4.159, 5.885, 7.412], [8.142, 3.76, 7.29], [2.794, 3.078, 8.66], [9.529, 8.299, 15.118], [3.257, 4.533, 11.165], [1.322, 7.533, 13.268], [8.94, 2.442, 6.69], [2.239, 0.499, 5.975], [9.228, 8.556, 6.632], [8.087, 7.658, 5.863], [5.133, 6.892, 8.255], [8.111, 5.044, 6.265], [3.501, 2.99, 5.826], [4.367, 2.756, 8.86], [4.866, 2.257, 6.317], [10.009, 2.821, 10.526], [2.849, 6.98, 5.469], [4.77, 3.924, 11.4], [3.508, 9.333, 8.15], [3.264, 0.193, 7.256], [6.653, 6.576, 7.807], [2.259, 8.384, 7.687], [8.13, 8.008, 11.098], [0.386, 7.685, 14.588], [2.229, 3.94, 12.262], [4.218, 10.014, 11.082], [0.204, 7.961, 6.175], [2.641, 4.339, 9.669], [7.453, 2.156, 10.432], [5.832, 6.461, 12.398], [4.455, 8.557, 11.731], [1.917, 7.216, 19.9], [8.663, 4.085, 8.801], [6.845, 0.762, 9.892], [3.435, 9.75, 9.682], [9.728, 9.849, 15.468], [4.708, 7.012, 11.379], [1.752, 1.98, 9.18], [2.638, 6.843, 13.909], [9.102, 10.183, 6.38], [2.8, 1.732, 5.044], [9.939, 0.973, 8.609], [10.706, 7.381, 23.263], [6.758, 9.954, 17.82], [9.094, 2.037, 19.773], [7.206, 2.133, 23.266], [1.845, 4.518, 20.111], [1.959, 3.426, 23.638], [3.706, 0.658, 21.876], [0.343, 9.711, 17.834], [10.704, 8.633, 21.68], [3.706, 2.132, 23.264], [7.072, 3.646, 15.846], [10.676, 8.578, 19.444], [3.611, 7.0, 18.056], [9.081, 5.893, 18.004], [8.956, 0.988, 23.69], [3.706, 5.909, 21.878], [7.207, 5.908, 21.878], [8.954, 8.676, 23.638], [8.956, 4.796, 22.165], [5.617, 1.95, 19.583], [10.707, 5.91, 21.874], [1.955, 0.986, 23.688], [10.874, 3.522, 16.067], [4.262, 4.251, 14.25], [10.666, 1.569, 16.452], [0.326, 2.993, 19.661], [3.706, 7.382, 23.265], [5.456, 0.986, 23.689], [2.054, 9.681, 19.988], [5.275, 9.762, 20.074], [10.705, 0.659, 21.877], [5.213, 7.912, 15.664], [0.403, 4.236, 18.002], [5.456, 6.236, 23.69], [5.265, 5.76, 18.384], [7.205, 8.632, 21.681], [10.705, 3.383, 21.683], [3.898, 1.854, 17.661], [7.163, 8.864, 19.522], [6.9, 7.04, 15.525], [7.207, 7.381, 23.265], [8.67, 7.466, 19.138], [8.778, 4.674, 19.689], [5.452, 3.427, 23.638], [8.952, 3.428, 23.64], [3.598, 4.372, 18.314], [7.206, 0.659, 21.878], [8.952, 4.271, 16.317], [8.958, 6.236, 23.69], [5.456, -0.454, 22.165], [8.988, 9.725, 20.089], [1.953, 1.955, 19.576], [3.706, 3.382, 21.68], [3.706, 2.856, 19.615], [7.446, 3.045, 19.658], [1.955, -0.454, 22.162], [5.631, 4.557, 19.953], [5.456, 4.796, 22.166], [5.455, 8.676, 23.638], [8.954, -0.453, 22.165], [7.206, 3.381, 21.682], [5.675, 1.948, 15.759], [3.629, 8.453, 19.681], [1.954, 8.677, 23.636], [8.817, 7.427, 16.265], [0.352, 4.431, 14.293], [3.706, 8.631, 21.681], [10.706, 2.132, 23.266], [1.97, 5.771, 18.487], [1.955, 4.796, 22.166], [1.955, 6.236, 23.69], [7.056, 6.091, 17.334], [5.857, 4.554, 12.947], [8.312, 7.965, 13.957], [2.244, 4.749, 16.19], [7.98, 4.38, 11.456], [2.313, 2.585, 15.09], [5.831, 1.158, 17.668], [6.809, 9.681, 12.889], [6.968, 3.04, 13.779], [2.3, 4.848, 14.054], [5.425, 4.491, 16.65], [0.334, 6.874, 17.993], [6.815, 1.101, 13.358], [1.896, -0.365, 15.676], [0.612, 6.624, 12.164], [3.873, 3.312, 16.208], [9.578, 5.402, 12.143], [5.706, 7.376, 19.455], [3.461, 8.872, 15.732], [6.941, 5.352, 14.549], [2.79, 1.399, 13.575]]}, "run_times": ["melt and quench of 2 cells with the learned potential PET-MAD, 64 runs (164 atoms): 2,399 to 5,592 s each on 4 vCPUs (AMD EPYC, Intel Xeon).", "r²SCAN relaxation, 123 runs (164 atoms): 128 to 1,615 s each on 16 vCPUs (AMD EPYC, Intel Xeon).", "HSE06 single point, 4 runs (164 atoms): 412 to 1,012 s each on 16 vCPUs (AMD EPYC, Intel Xeon)."]}